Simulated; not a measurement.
{"formula": "Na3Ca2TaSe6", "space_group": "C2/m", "property": "band gap", "method": {"name": "HSE06, without phonons or spin–orbit coupling, but for the values that name the coupling", "program": "dft", "known_error": "In our tests on 150 semiconductors to which it gave 1 to 4 eV, HSE06 missed the measured gap by 0.3 eV on average, and was up to about 1 eV too narrow in ionic ones."}, "notes": ["The change that spin–orbit coupling makes to the gap is from HSE06 made self-consistent with it.", "In our tests on 16 gaps under 4 eV, HSE06 with the coupling was 0.2 eV narrower than measured on average, and it can be 1 eV narrower in an ionic crystal.", "Coordinates of k are in the reciprocal axes of the conventional cell."], "values": {"band_gap_eV": 1.73, "gap_type": "indirect", "valence_top_at": "Γ", "conduction_bottom_at": "zone-boundary point k = (0.5, 0.5, −0.5)", "least_direct_gap_eV": 1.93, "least_direct_gap_at": "Γ", "band_gap_with_spin_orbit_eV": 1.53, "least_direct_gap_with_spin_orbit_eV": 1.71}, "structure": {"cell": {"a": 7.037, "b": 12.189, "c": 7.167, "beta": 109.35}, "sites": [["Na", "2a", 0, 0, 0], ["Na", "4g", 0, 0.3284, 0], ["Ca", "4h", 0, 0.1663, 0.5], ["Ta", "2d", 0, 0.5, 0.5], ["Se", "4i", 0.276, 0, 0.7246], ["Se", "8j", 0.2269, 0.3488, 0.7273]], "relaxed_in": "r²SCAN+rVV10", "starting_structure": "a calculated one from the Alexandria database"}, "ground_state": {"method": "r²SCAN+rVV10", "program": "dft", "energy_above_hull_meV_per_atom": 16, "band_gap_eV": 1.27, "band_gap_with_spin_orbit_eV": 1.09, "magnetic_order": "none"}, "run_times": {"this_property": ["HSE06 single point (12 atoms, 4×4×4 k-mesh): 43 s on 16 vCPUs (Intel Xeon).", "HSE06 single point with band energies (12 atoms, 18 k-points, bands at 1 k-point): 16 s on 16 vCPUs (Intel Xeon).", "HSE06+SOC single point with band energies (12 atoms, 18 k-points, bands at 1 k-point): 58 s on 32 vCPUs (Intel Xeon).", "Together these used 47 vCPU-minutes."]}}